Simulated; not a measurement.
{"formula": "C14H16ClNO2", "space_group": "P2_1", "property": "band gap", "method": {"name": "HSE06, without phonons or spin–orbit coupling, but for the values that name the coupling", "program": "dft", "known_error": "In our tests on crystals of molecules or rare-gas atoms, HSE06's gap was 2 to 4.6 eV narrower than our G₀W₀'s and 3.8 narrower than one measured band gap, though 0.3 above one edge of absorption."}, "notes": ["Coordinates of k are in the reciprocal axes of the conventional cell."], "structure": {"cell": {"a": 7.467, "b": 9.186, "c": 9.059, "beta": 97.68}, "sites": [["C", "2a", 0.0125, 0, 0.1442], ["C", "2a", 0.0204, 0.5906, 0.7397], ["C", "2a", 0.0839, 0.3706, 0.8783], ["C", "2a", 0.1475, 0.5548, 0.6469], ["C", "2a", 0.1939, 0.0699, 0.7019], ["C", "2a", 0.2113, 0.3319, 0.786], ["C", "2a", 0.2419, 0.4249, 0.6706], ["C", "2a", 0.3012, 0.1837, 0.8012], ["C", "2a", 0.2989, 0.9049, 0.4992], ["C", "2a", 0.3357, 0.9649, 0.6568], ["C", "2a", 0.3637, 0.7127, 0.005], ["C", "2a", 0.3786, 0.7634, 0.1664], ["C", "2a", 0.4516, 0.2165, 0.0482], ["C", "2a", 0.4902, 0.5525, 0.3182], ["H", "2a", 0.06, 0.2991, 0.969], ["H", "2a", 0.1119, 0.0304, 0.0728], ["H", "2a", 0.0914, 0.0194, 0.7602], ["H", "2a", 0.1253, 0.1249, 0.6034], ["H", "2a", 0.1714, 0.6243, 0.5551], ["H", "2a", 0.1638, 0.8575, 0.4782], ["H", "2a", 0.2553, 0.7429, 0.215], ["H", "2a", 0.2692, 0.7821, 0.934], ["H", "2a", 0.3065, 0.9917, 0.4178], ["H", "2a", 0.3367, 0.396, 0.5948], ["H", "2a", 0.3109, 0.6016, -0.0034], ["H", "2a", 0.3551, 0.8739, 0.7354], ["H", "2a", 0.3974, 0.8212, 0.4814], ["H", "2a", 0.4034, 0.329, 0.0544], ["H", "2a", 0.4095, 0.8797, 0.1756], ["H", "2a", 0.4549, 0.1676, 0.1583], ["O", "2a", 0.3214, 0.133, 0.9519], ["O", "2a", 0.3431, 0.5158, 0.3505], ["N", "2a", 0.4763, 0.1818, 0.7482], ["Cl", "2a", 0.104, 0.2504, 0.2931]], "relaxed_in": "r²SCAN+rVV10", "starting_structure": "a measured one from the Crystallography Open Database"}, "values": {"band_gap_eV": 5.32, "gap_type": "indirect", "valence_top_at": "Γ", "conduction_bottom_at": "zone-boundary point k = (0.5, 0, 0)", "least_direct_gap_eV": 5.37, "least_direct_gap_at": "zone-boundary point k = (0.5, 0, 0)", "band_gap_with_spin_orbit_eV": 5.32}, "ground_state": {"method": "r²SCAN+rVV10", "program": "dft", "energy_above_hull_meV_per_atom": 193, "band_gap_eV": 4.46, "magnetic_order": "none"}, "notes_on_the_results": {"notes": ["Spin–orbit coupling doesn't change the gap in r²SCAN on this structure, and so is taken not to change HSE06's.", "The remaining notes are on the crystal's structure and ground state.", "Its volume ends 7% smaller than in the measured structure from which it began. The calculation leaves out thermal and zero-point expansion."]}, "run_times": {"this_property": ["HSE06 single point with band energies (68 atoms, 12 k-points, bands at 7 k-points): 1.7 min on 16 vCPUs (Intel Xeon).", "r²SCAN single point, 2 runs (68 atoms): 6 s (16 k-points) and 26 s (60 k-points) on 16 vCPUs.", "r²SCAN single point with band energies, 3 runs (68 atoms, 16 k-points): from 15 s (bands at 9 k-points) to 68 s (bands at 69 k-points) on 16 vCPUs (Intel Xeon), summing to 2.1 min.", "r²SCAN+SOC single point with band energies (68 atoms, 16 k-points, with a search for the band edges over many further k-points): 4.7 min on 16 vCPUs (Intel Xeon).", "Together these used 2.4 vCPU-hours.", "Of these, the runs added for a study of the band edges with spin–orbit coupling (methods run: r²SCAN, r²SCAN+SOC) used 1.9 vCPU-hours.", "A calculation may also rest on runs that weren't added for it."]}}